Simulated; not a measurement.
{"formula": "CsAcPdO3", "space_group": "C2/m", "property": "effective masses", "method": {"name": "r²SCAN without spin–orbit coupling or phonons, as the bare bands' conductivity masses, averaged over each edge's carriers at 300 K", "program": "The DFT code and BoltzTraP2 26.3.1"}, "notes": ["A carrier's mass is the harmonic mean over directions.", "The distance to the next band is the least at one k-point, among the states within 0.1 eV of the edge.", "Values are capped at 50 mₑ. A heavier mass is only rough, and the interpolation's noise can make it far too light.", "Coordinates of k are in the reciprocal axes of the conventional cell."], "caution": "Some of these results are doubtful; see the notes after them.", "structure": {"cell": {"a": 13.957, "b": 4.062, "c": 8.294, "beta": 105.17}, "sites": [["Cs", "4i", 0.139, 0, 0.0625], ["Pd", "4i", 0.4906, 0, 0.7073], ["Ac", "4i", 0.1494, 0, 0.5796], ["O", "4i", 0.0086, 0, 0.3204], ["O", "4i", 0.3361, 0, 0.6229], ["O", "4i", 0.3577, 0, 0.2326]], "relaxed_in": "r²SCAN", "starting_structure": "a calculated one from the Alexandria database"}, "values": {"electron_mass_mₑ": 0.47, "electron_masses_by_direction_mₑ": {"along b": 0.17, "at 6° from a": 1.8, "at 6° from the normal to the ab plane": 19}, "electron_density_of_states_mass_mₑ": 1.4, "effective_density_of_conduction_states_at_300_K_per_cm3": 4.3e+19, "conduction_bottom_at": "zone-boundary point k = (1, 0, 0)", "distance_to_the_next_conduction_band_eV": 0.1, "hole_mass_mₑ": 3.0, "hole_masses_by_direction_mₑ": {"along b": 1.3, "along c": 4.6, "normal to the bc plane": "over 50"}, "hole_density_of_states_mass_mₑ": 5.5, "effective_density_of_valence_states_at_300_K_per_cm3": 3.2e+20, "valence_top_at": "near k = (0.01, 0.49, 0)", "distance_to_the_next_valence_band_eV": 0.21}, "ground_state": {"method": "r²SCAN", "program": "dft", "energy_above_hull_meV_per_atom": 0, "magnetic_order": "none"}, "notes_on_the_results": {"notes": ["Holes, whose edge lies at a point near k = (0.01, 0.49, 0): 1.28 mₑ along b, 4.59 along c and 84 normal to the bc plane, with a harmonic mean of 2.97. Their density-of-states mass, with all bands and valleys, is 5.47 mₑ. At the edge's own wavevector, the next band lies 0.31 eV lower. Among the states within 0.1 eV of the edge, that vertical distance falls to about 0.21 eV.", "The gap of these bands, 0.48 eV, is well under HSE06's with spin–orbit coupling, 1.89, so a light band's mass is probably too light.", "The remaining notes are on the crystal's structure and ground state.", "In r²SCAN, a gap as narrow as this crystal's is often half the real one, or less."], "on_the_method": {"known_error": "These bands' gap is far from HSE06's, which our tests don't cover, and a light band's mass can then be off by a factor of two or more."}}, "run_times": {"this_property": ["r²SCAN single point with band energies, 5 runs (12 atoms, 120 k-points): from 9 s (bands at 69 k-points) to 48 s (bands at 320 k-points) on 16 vCPUs, summing to 2.0 min.", "r²SCAN single point with band energies (12 atoms, 120 k-points, bands at 1 k-point): 30 s on 4 vCPUs (Intel Xeon).", "BoltzTraP2, band interpolation and Boltzmann transport (12 atoms, 5 bands, 586 irreducible k-points): 15 s on 4 vCPUs (AMD EPYC).", "Together these used 35 vCPU-minutes."]}}